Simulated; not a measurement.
{"formula": "Mg3Al2Si3O12", "space_group": "Ia-3d", "property": "relaxed structure and ground state", "method": {"name": "r²SCAN", "program": "dft", "in_general": "The crystal is relaxed with density functional theory in a plane-wave PAW code, using r²SCAN, a meta-GGA functional, with spin. DFT starts from a learned potential's guess (PET-MAD or PET-OMat) where that lies near the starting structure, and from the starting structure too where the guess goes far. A few collinear magnetic orders are tried wherever a moment survives, and the relaxation keeps the starting symmetry unless such an order lowers it. All this is at 0 K, for perfectly ordered crystals, without zero-point energy, spin–orbit coupling, a Hubbard U or long-range dispersion forces."}, "structure": {"cell": {"a": 11.449}, "sites": [["Mg", "24c", 0.125, 0, 0.25], ["Al", "16a", 0, 0, 0], ["Si", "24d", 0.375, 0, 0.25], ["O", "96h", 0.033, 0.5506, 0.3467]], "relaxed_in": "r²SCAN", "starting_structure": "a measured one from the Crystallography Open Database", "before_relaxation": {"space_group": "Ia-3d", "cell": {"a": 11.454}, "sites": [["Mg", "24c", 0.125, 0, 0.25], ["Al", "16a", 0, 0, 0], ["Si", "24d", 0.375, 0, 0.25], ["O", "96h", 0.0329, 0.5503, 0.3467]]}}, "values": {"volume_Å3_per_atom": 9.38, "density_g_per_cm3": 3.57, "formation_energy_eV_per_atom": -3.112, "cohesive_energy_eV_per_atom": 6.13, "band_gap_eV": 6.04, "least_direct_gap_eV": 6.09, "magnetic_order": "none"}, "measured": ["Measured at 300 K: a = 11.454 Å (Pavese et al., American Mineralogist 80, 457, 1995; COD 9001685). The relaxed volume is 0.1% smaller. In the measured cell, the relaxed fractional coordinates put every atom within 0.01 Å of its measured place."], "notes_on_the_results": {"notes": ["Relaxed Mg₃Al₂Si₃O₁₂: space group Ia-3d, 80 atoms in the primitive cell, 9.38 Å³ per atom, 3.57 g/cm³", "Neighbours: Mg has 8 O (4 at 2.20 and 4 at 2.34 Å). Al has 6 O at 1.89 Å [AlO₆ octahedron]. Si has 4 O at 1.63 Å [SiO₄ tetrahedron, angles 100 to 115°]. O has 1 Si at 1.63 Å, 1 Al at 1.89 Å (Si–O–Al 131°) and 2 Mg at 2.20 and 2.34 Å. The shortest Mg–Si distance is 2.86 Å, Mg–Al 3.20 Å, Al–Si 3.20 Å, Mg–Mg 3.51 Å and Si–Si 3.51 Å.", "Formation energy: −3.112 eV per atom, from hcp Mg (space group P6_3/mmc), fcc Al (space group Fm-3m), Si (space group Fd-3m) and O₂ molecules.", "Magnetism: no moments survive from a start with parallel spins.", "Band gap (r²SCAN): 6.04 eV, indirect, from H to Γ. The least direct gap is 6.09 eV, at Γ."]}, "run_times": {"this_calculation": ["The learned potential PET-MAD, first guess at the structure, which DFT may not use (80 atoms): 13 s on 4 vCPUs (Intel Xeon).", "r²SCAN single point, 2 runs (80 atoms): 9 s (4×4×4 k-mesh) and 10 s (3×3×3 k-mesh, spin-polarised) on 16 vCPUs (AMD EPYC).", "r²SCAN relaxation (80 atoms, 3×3×3 k-mesh, 5 steps): 9 s on 16 vCPUs (AMD EPYC).", "r²SCAN single point with band energies, 3 runs (80 atoms, 3×3×3 k-mesh): from 13 s (bands at 11 k-points) to 23 s (bands at 22 k-points) on 16 vCPUs, summing to 59 s.", "Together these used 24 vCPU-minutes."]}}